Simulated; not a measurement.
{"formula": "KPb2Cl5", "space_group": "P2_1/c", "property": "a U for most anions' p and metals' d shells, and the gap", "method": {"name": "ACBN0, starting from the crystal as relaxed in r²SCAN+rVV10", "program": "Octopus 16.4; Quantum ESPRESSO 7.5", "run_in": "PBEsol+U by ACBN0", "as_run": ["Octopus calculated a U, less its J, for each shell below, from its own orbitals and occupations by ACBN0, self-consistently in PBEsol, without spin or spin–orbit coupling and with no atom moved."], "by_quantity": ["band gap: PBEsol with ACBN0's U's"], "in_general": "ACBN0 gives most anions' p shells and most metals' filled or filling d shells a U, from their Hartree–Fock energy, self-consistently in PBEsol without spin–orbit coupling. Its orbitals aren't orthogonalised, which can change gaps by 1 eV. A magnet starts from its ground state's order, and its orbitals' states aren't searched. On 67 crystals, four magnetic, our tests missed measured gaps by 0.5 eV on average, and by up to 2.4. Octopus calculates the U's and the bands, and Quantum ESPRESSO checks the gap with the same U's. Our own scripts read the gaps from them."}, "notes": ["Octopus calculated a U, less its J, for each shell below, from its own orbitals and occupations by ACBN0, self-consistently in PBEsol, without spin or spin–orbit coupling and with no atom moved.", "The band edges were sought on the k-mesh, and at the ground state's own edges and nearest valleys."], "values": {"band_gap_by_ACBN0_in_eV": 4.78, "mean_U_of_the_most_electronegative_anion's_p_shell_by_ACBN0_in_eV": 6.0}, "structure": {"cell": {"a": 8.81, "b": 7.871, "c": 12.409, "beta": 89.98}, "sites": [["K", "4e", 0.0088, 0.0513, 0.3302], ["Pb", "4e", 0.2449, 0.5689, 0.4931], ["Pb", "4e", 0.5065, 0.0124, 0.3248], ["Cl", "4e", 0.0422, 0.1786, 0.0843], ["Cl", "4e", 0.2638, 0.6891, 0.7222], ["Cl", "4e", 0.2702, 0.156, 0.8113], ["Cl", "4e", 0.2747, 0.5386, 0.9988], ["Cl", "4e", 0.4571, 0.1671, 0.0978]], "relaxed_in": "r²SCAN+rVV10", "starting_structure": "a measured one from the Crystallography Open Database"}, "notes_on_the_results": {"notes": ["Hubbard U: Pb1 5d 14.65, Pb2 5d 14.67, Cl1 3p 5.84, Cl2 3p 6.22, Cl3 3p 6.10, Cl4 3p 5.91 and Cl5 3p 5.98 eV. No other shell gets one. A state counts towards a U by its share on that shell, so the U is smaller, often by half, where the shell's band mixes with another.", "Band gap: those U's give 4.78 eV (Quantum ESPRESSO, which checks it, gives 4.78 eV). It is indirect, and the least direct one is 4.91 eV. In plain PBEsol, on the same structure, the gap is 3.50 eV."]}, "run_times": {"this_calculation": ["Octopus, PBEsol ACBN0 self-consistent DFT+U ground state with a second run without U (32 atoms, 2×2×2 k-mesh, 46×52×74 real-space grid): 5.6 h on 32 vCPUs (Intel Xeon)."]}}